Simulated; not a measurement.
{"formula": "BaNb4O6", "space_group": "P4/mmm", "property": "surface energy and work function", "of": {"face": "(1 0 1)", "terminations": ["half a plane of NbO2, with NbO2 at 0.94 Å and BaNb at 1.87 Å beneath it as cut", "half a plane of NbO2, with NbO2 at 0.94 Å and BaNb at 1.87 Å beneath it as cut"]}, "method": {"name": "r²SCAN on a slab", "program": "dft", "known_error": "In our r²SCAN tests, work functions were 0.2 eV too low on average and up to 0.7 (37 faces of 16 crystals), and five elements' mean surface energies within 21% of measurement; compounds' are untested."}, "notes": ["The surface stress is rough: in our test on one face of a metal, it went from 0.8 to 1.9 N/m with the mesh and the thickness.", "The cut leaves half of one plane on each side, and a face that ends in a whole plane can have very different values.", "The slab's two sides end in the same planes, but their atoms may lie differently, so its energy and stress are their means, and any pair of numbers has one for each.", "The slab is bare and stoichiometric. A learned potential (PET-OMat) chose its cut and starting positions, from which r²SCAN relaxed it, with its middle held. A reconstruction may have been missed, and no other thickness was tried."], "caution": "Some of these results are doubtful; see the notes after them.", "values": {"mean_surface_energy_J_per_m2": 1.87, "work_function_eV": [3.03, 3.0], "mean_tensile_surface_stress_averaged_over_directions_N_per_m": 1.4, "outer_atoms_move_out_from_slab_middle_A": [{"Nb": -0.14, "O": {"least": -0.15, "greatest": 0.07}}, {"Nb": -0.17, "O": 0.06}]}, "structure": {"cell": {"a": 4.192, "c": 8.215}, "sites": [["Ba", "1a", 0, 0, 0], ["Nb", "2e", 0, 0.5, 0.5], ["Nb", "2h", 0.5, 0.5, 0.2536], ["O", "1b", 0, 0, 0.5], ["O", "1c", 0.5, 0.5, 0], ["O", "4i", 0, 0.5, 0.243]], "relaxed_in": "r²SCAN", "starting_structure": "a calculated one from the Materials Project", "slab": {"atoms": 66, "thickness_A": 11.2, "surface_cell": {"a": 4.19, "b": 18.45, "gamma": 90.0}}}, "ground_state": {"method": "r²SCAN", "program": "dft", "energy_above_hull_meV_per_atom": 0, "magnetic_order": "none"}, "notes_on_the_results": {"notes": ["The final run, on a finer mesh than the relaxation's, leaves forces of up to 0.09 eV/Å, so the moves are rough.", "The cut breaks 12.9 Nb–O (2.08 to 2.11 Å), 10.3 Ba–O (2.90 to 2.96 Å) and 10.3 Nb–Nb (2.91 to 2.96 Å) bonds per nm², for the two new faces together.", "Another cut of this face gives 1.82 J/m², as the mean of its two sides.", "Another cut of this face gives 1.69 J/m²."]}, "run_times": {"this_property": ["The learned potential PET-OMat, first guess at the structure, which DFT may not use (11 atoms): 11 s on 4 vCPUs (Intel Xeon).", "The learned potential PET-OMat, screening and relaxations of candidate slabs, 3 runs (at most 112 atoms): from 30 s (1 face) to 3.8 min (12 faces) on 16 vCPUs (AMD EPYC), summing to 6.2 min.", "r²SCAN relaxation in a fixed cell, 5 runs (cell with vacuum): from 73 s (22 atoms, 81 k-points, 5 steps) to 27 min (66 atoms, 20 k-points, 7 steps) on 16 vCPUs, summing to 58 min.", "r²SCAN single point, 10 runs: from 12 s (11 atoms, 1,352 k-points) to 7.8 min (66 atoms, 42 k-points, cell with vacuum) on 16 vCPUs, summing to 16 min.", "Together these used 22 vCPU-hours.", "These runs were for 5 cuts of its faces together."]}}